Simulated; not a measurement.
{"formula": "MgAuGa", "space_group": "P-62m", "property": "phonon-limited electrical resistivity", "method": {"name": "An attempt at harmonic phonons and their coupling to the electrons by linear response in PBEsol, with spin–orbit coupling", "program": "dft", "known_error": "In our tests on 16 heavy metals it gave 0.6 to 1.3 times the measured resistivities, and typically 0.85 times."}, "notes": ["The second relaxation has no spin–orbit coupling.", "It's in PBEsol since the DFT code's linear response in r²SCAN doesn't take spin–orbit coupling."], "values": {"resistivity_300K_microohm_cm": null}, "structure": {"cell": {"a": 7.362, "c": 3.391}, "sites": [["Mg", "3f", 0.3824, 0, 0], ["Au", "1a", 0, 0, 0], ["Au", "2d", "1/3", "2/3", 0.5], ["Ga", "3g", 0.7177, 0, 0.5]], "relaxed_in": "r²SCAN", "starting_structure": "a measured one from the Crystallography Open Database"}, "ground_state": {"method": "r²SCAN", "program": "dft", "energy_above_hull_meV_per_atom": 0, "magnetic_order": "none"}, "notes_on_the_results": {"notes": ["No value is given. In PBEsol it has an imaginary harmonic phonon, of 2.6i meV at q = (0, 0, 0.5) in the reciprocal axes of the cell that is given. The crystal may distort, or be held by its atoms' own motion, or the functional may be wrong. A mode this small can also come from too few k-points. In that phonon, Au has 53% of the atoms' mean square displacement and Mg 47%. That displacement is 53% along c and 47% in the plane of a and b. Of the mean square motion between Au and its nearest neighbours (Ga and Mg), nearly all is across the bonds. The run stops at the first phonon past about 2.5i meV, so any that it hadn't reached may be more strongly imaginary. For the linear response, the crystal was first relaxed again in PBEsol, where its volume is 1.2% smaller."]}, "run_times": {"this_property": ["PBEsol single point, 2 runs (9 atoms): 7 s (63 k-points) and 16 s (735 k-points) on 4 vCPUs (AMD EPYC).", "PBEsol relaxation (9 atoms, 275 k-points, 5 steps): 13 s on 4 vCPUs (AMD EPYC).", "PBEsol+SOC DFPT electron–phonon coupling with its ground state, Boltzmann resistivity and Eliashberg equations, stopped early after an imaginary phonon (9 atoms, 128 k-points, 16-point q-mesh): 15 min on 60 vCPUs (AMD EPYC).", "Together these used 15 vCPU-hours."]}}